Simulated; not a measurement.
{"formula": "Ca8In2Bi", "space_group": "Immm", "property": "relaxed structure and formation energy", "method": {"name": "r²SCAN", "program": "dft", "known_error": "On alloys and other crystals with few anions or none in our tests, it missed measured formation enthalpies by 0.05 eV per atom and volumes by 1.5% on average. Its competing phases and elements may have used any of our builds. Put on one zero, their energies agreed within 0.13 meV per atom in nine of ten, but about one magnetic run in fifty ended in another state."}, "notes": ["DFT took every step of the relaxation. No distortion of lower symmetry was looked for, except any that an order of spins or orbitals brings, so the crystal may be unstable against one.", "The values with spin–orbit coupling rest on a further run, with no atom moved and the spins started along c. All the others leave it out.", "The hull is built from a list of measured and predicted phases of these elements, in the same method. Most of those were relaxed by a learned potential and then loosely by DFT, which in a few left the potential's cell as it was.", "Without spin–orbit coupling, which lowers free atoms of Tl, Pb, Bi and Po, the cohesive energy is too high.", "The states at the Fermi level are averaged over about 0.1 eV.", "A label such as Ca1 counts that element's sites, in the structure's order.", "The formation energy is relative to fcc Ca, tetragonal In and rhombohedral Bi.", "Our list of phases has no other structure of this formula, so none was compared."], "caution": "Some of these results are doubtful; see the notes after them.", "values": {"formation_energy_eV_per_atom": -0.425, "energy_above_hull_meV_per_atom": 111, "cohesive_energy_eV_per_atom": 2.58, "band_gap_eV": 0.0, "states_at_fermi_level_per_eV_per_atom": 0.51, "unenhanced_sommerfeld_coefficient_mJ_per_K2_per_mol_of_atoms": 1.21, "density_g_per_cm3": 3.46, "volume_Å3_per_atom": 33.1, "magnetic_order": "ferromagnetic", "kind_of_order_is_decided_in_this_method": false, "net_moment_μB_per_formula_unit": 1.56, "formation_energy_with_spin_orbit_eV_per_atom": -0.418, "band_gap_with_spin_orbit_eV": 0.0, "dimensions_of_bonding": 3, "is_polar": false, "nearest_neighbours_Å": {"Ca–Bi": 3.23, "Ca–In": 3.36, "Ca–Ca": 3.38}, "neighbours": {"Ca1": "2 Bi at 3.47 Å, 7 Ca (1 at 3.56, 4 at 3.71 and 2 at 3.78 Å) and 2 In at 3.62 Å", "Ca2": "8 Ca (2 at 3.38, 4 at 3.54 and 2 at 3.78 Å) and 4 In (2 at 3.54 and 2 at 3.87 Å)", "Ca3": "1 Bi at 3.23 Å, 3 In (2 at 3.36 and 1 at 3.56 Å) and 6 Ca at 3.38 to 3.71 Å", "In": "12 Ca at 3.36 to 3.87 Å [anticuboctahedron]", "Bi": "8 Ca (4 at 3.23 and 4 at 3.47 Å) [cube]"}, "lowest_mixture_of_other_formulas": [{"formula": "Ca8In3", "space_group": "P-1", "share_of_atoms": 0.667, "formation_energy_eV_per_atom": -0.423, "structure_is_from": "the Materials Project"}, {"formula": "Ca2Bi", "space_group": "I4/mmm", "share_of_atoms": 0.273, "formation_energy_eV_per_atom": -0.932, "structure_is_from": "the Materials Project"}, {"formula": "Ca", "share_of_atoms": 0.061}], "energy_above_that_mixture_meV_per_atom": 111}, "structure": {"cell": {"a": 5.54, "b": 7.733, "c": 16.995}, "sites": [["Ca", "4g", 0, 0.2699, 0], ["Ca", "4i", 0, 0, 0.1855], ["Ca", "8l", 0, 0.23, 0.3548], ["In", "4j", 0.5, 0, 0.3147], ["Bi", "2b", 0, 0.5, 0.5]], "relaxed_in": "r²SCAN", "before_relaxation": {"source": "a calculated one from the Alexandria database", "space_group": "Immm", "cell": {"a": 5.473, "b": 8.168, "c": 16.374}, "sites": [["Ca", "4g", 0, 0.2933, 0], ["Ca", "4i", 0, 0, 0.1668], ["Ca", "8l", 0, 0.2218, 0.3474], ["In", "4j", 0.5, 0, 0.3114], ["Bi", "2b", 0, 0.5, 0.5]]}}, "notes_on_the_results": {"notes": ["Started from a learned potential's guess instead, DFT relaxes the crystal into another form, which isn't clearly lower.", "The magnetic order is undecided, since a rougher run with opposed spins, which are slight within the atomic spheres, ended near or below parallel spins and wasn't followed up. DFT often gives a metal weak moments that the real one lacks, so this one's may not be real.", "Its states at the Fermi level have no value with spin–orbit coupling, since the ground state and the further runs with it and without it don't all have the same net moment, which may or may not be the coupling's doing."]}, "run_times": {"relaxation_and_ground_state": ["The learned potential PET-MAD, first guess at the structure, which DFT may not use (11 atoms): 15 s on 4 vCPUs (Intel Xeon).", "r²SCAN single point, 8 runs (11 atoms): from 17 s (96 k-points, light settings) to 83 s (96 k-points, spin-polarised, light settings) on 4 vCPUs (Intel Xeon), summing to 4.5 min.", "r²SCAN single point, 17 runs (spin-polarised): from 17 s (11 atoms, 120 k-points, light settings) to 87 s (22 atoms, 48 k-points, light settings) on 16 vCPUs (Intel Xeon), summing to 13 min.", "r²SCAN relaxation, 5 runs (11 atoms): from 21 s (120 k-points, spin-polarised, 4 steps) to 50 s (120 k-points, spin-polarised, 6 steps) on 16 vCPUs (Intel Xeon), summing to 2.6 min.", "r²SCAN single point with band energies (11 atoms, 243 k-points, bands at 110 k-points, spin-polarised): 57 s on 16 vCPUs (Intel Xeon).", "r²SCAN single point with density of states, 2 runs (11 atoms, 48 k-points, 384-point k-mesh for the density of states, spin-polarised): 80 s to 1.7 min each on 16 vCPUs (Intel Xeon).", "r²SCAN+SOC single point with density of states (11 atoms, 48 k-points, 384-point k-mesh for the density of states): 80 s on 16 vCPUs (Intel Xeon).", "Together these used 5.8 vCPU-hours."]}}